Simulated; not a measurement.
{"formula": "K(H3PO4)(H2PO4)", "space_group": "P2_1/c", "property": "lattice thermal conductivity", "of": {"temperature_K": 300}, "method": {"name": "the phonons' Boltzmann equation with three-phonon, four-phonon and isotope scattering, and wave-like tunnelling between branches, on forces from r²SCAN", "program": "The DFT code, phono3py 4.13 and FourPhonon 1.3, with our own scripts for the force constants", "known_error": "In our tests near 300 K, some in PBEsol, crystals that were too anharmonic for this method or had imaginary modes came out at 0.3 to 4 times the measured value."}, "notes": ["The crystal is taken as perfectly ordered, and any mixing of its elements on one kind of site, as in a solid solution, would usually lower the conductivity, and greatly if their masses differ widely.", "An element's sites are numbered in the order in which the structure lists them.", "Wavevectors q are in the reciprocal axes of the conventional cell.", "The remaining notes are on the crystal's structure and ground state.", "The gap in r²SCAN is typically 20 to 30% too narrow, by our tests."], "caution": "Some of these results are doubtful; see the notes after them.", "structure": {"cell": {"a": 7.86, "b": 10.654, "c": 9.596, "beta": 114.74}, "sites": [["K", "4e", 0.2141, 0.1262, 0.1349], ["H", "4e", 0.0215, 0.708, 0.6773], ["H", "4e", 0.1247, 0.0301, 0.4504], ["H", "4e", 0.3036, 0.581, 0.3688], ["H", "4e", 0.4379, 0.077, 0.694], ["H", "4e", 0.4307, 0.7444, 0.0194], ["P", "4e", 0.1171, 0.068, 0.7285], ["P", "4e", 0.3475, 0.7221, 0.711], ["O", "4e", 0.0727, 0.4953, 0.8386], ["O", "4e", 0.0842, 0.1999, 0.7788], ["O", "4e", 0.1408, 0.7113, 0.6093], ["O", "4e", 0.2079, 0.0764, 0.6184], ["O", "4e", 0.243, 0.4996, 0.3816], ["O", "4e", 0.4008, 0.7023, 0.3575], ["O", "4e", 0.4233, 0.5835, 0.7513], ["O", "4e", 0.4571, 0.7137, 0.1257]], "relaxed_in": "r²SCAN", "starting_structure": "a calculated one from the Materials Project"}, "values": {"conductivity_W_per_m_K": null}, "ground_state": {"method": "r²SCAN", "program": "dft", "energy_above_hull_meV_per_atom": 0, "magnetic_order": "none"}, "notes_on_the_results": {"notes": ["The conductivity isn't settled, since the calculation gives its phonons a mean width of 24.1% of their frequencies, counting none as over 100%, which is too wide for the method, whose limit is 8%. That width may be the method's error, since the crystal has stiff bonds, with phonons up to 3194 cm⁻¹, and where such bonds swing, as in a molecular ion, this method can overstate four-phonon scattering. Without four-phonon scattering, whose calculated rates are unsure once they are so high, the mean width would be 6.0%. The fitted force constants give no imaginary phonon.", "The solution itself came to 1.22 W/(m K), as a mean over directions. That and the figures below may be far off, and count as no values. In our tests, crystals that were too anharmonic mostly came out at 0.4 to 0.9 times their measured conductivities, but CuI at 4 times. The force constants were fitted to the forces in 70 randomly displaced supercells, with Born charges found by perturbation theory with r²SCAN.", "By direction, the solution came to 1.35 W/(m K) along a, 0.97 along b and 1.44 along c, and its principal values are 0.97, 1.20 and 1.48. The lowest lies along b.", "The heat capacity is 1.84 MJ/(m³ K). In displacements as large as classical thermal motion's, the cubic forces are 16% of the harmonic ones. The strongest bonds set that figure, which says little of a loosely held atom. Over all the modes, most of which carry little heat, the phonons' widths are on average 24.1% of their frequencies, and would be 6.0% without four-phonon scattering. Four-phonon collisions make 40% of the scattering of those that carry the heat.", "Half of the heat is carried by phonons below 95 cm⁻¹, and nine tenths below 387, in a spectrum that reaches 3194 and whose widest gap runs from 1968 to 2653. Half is carried by free paths of over 0.58 nm, in modes that hold 2.6% of the heat capacity. Half is carried by phonons that are faster than 1.6 km/s, and half by those that live longer than 0.38 ps. These medians follow whichever modes still carry the heat, so more scattering can raise them.", "By frequency, in steps of 100 cm⁻¹ from zero, the shares of the heat are 51, 24, 15, 2, 3 and 4%, with 2% above 600. By branch, counted from the lowest at each wavevector, the first 6 carry 17, 21, 2, 1, 1 and 1%, and the other 186 together 56%.", "These are the 8 modes with the largest shares of the heat on this mesh of 75 wavevectors, each with its number of equivalent wavevectors, its frequency, speed and lifetime, and their joint share: branch 1 at q = (0, 0, 1/5), ×2, 13 cm⁻¹, 2.4 km/s, 5.8 ps, 6.2%; branch 2 at q = (0, 0, 1/5), ×2, 15 cm⁻¹, 1.9 km/s, 6.4 ps, 4.6%; branch 2 at q = (0, 1/3, 0), ×2, 23 cm⁻¹, 2.0 km/s, 2.7 ps, 3.3%; branch 2 at q = (1/5, 0, 0), ×2, 20 cm⁻¹, 1.9 km/s, 2.9 ps, 2.4%; branch 1 at q = (0, 1/3, 0), ×2, 18 cm⁻¹, 1.7 km/s, 2.7 ps, 2.4%; branch 2 at q = (0, 1/3, 1/5), ×4, 28 cm⁻¹, 1.6 km/s, 1.6 ps, 1.9%; branch 2 at q = (1/5, 1/3, 0), ×4, 27 cm⁻¹, 1.6 km/s, 1.4 ps, 1.6%; branch 2 at q = (1/5, 1/3, −1/5), ×4, 28 cm⁻¹, 1.6 km/s, 1.1 ps, 1.4%. The modes nearest Γ also stand for the longer waves that the mesh misses, so their shares, and those of the lowest frequencies, depend on the mesh. The four-phonon rates are sampled at random, so the lifetime and share of a mode that is scattered mostly that way can be far off.", "It would be 11% higher without four-phonon scattering, the same with one isotope of each element, and the same by relaxation times, which treat every collision as resisting the flow. Tunnelling between modes gives 91% of it, or 1.1 W/(m K), which is left out of the shares of the heat above. In grains of 100 nm, whose walls scatter every phonon, it is 1.21 W/(m K), or 99% as much. That includes 1.1 W/(m K) of tunnelling, which was calculated again with the walls' scattering added to the modes' widths. Of the heat in those grains, tunnelling aside, half is carried below 103 cm⁻¹ and nine tenths below 391, and the lowest three branches carry 39%. With tunnelling, the conductivity within such a grain is 1.35 W/(m K) along a, 0.97 along b and 1.44 along c. Tunnelling isn't calculated again for the mean values without four-phonon scattering and with one isotope of each element, but is held at 1.1 W/(m K).", "By the fitted force constants, the lowest optical mode at Γ is 35 cm⁻¹, with 75% of its kinetic energy on O (20% on O5 and 19% on O1) and 20% on P (13% on P2); and the lowest mode of the waves that double the cell, at q = (0, 1/2, 0), is 26 cm⁻¹, with 61% of its kinetic energy on O, 26% on P (14% on P2 and 12% on P1) and 10% on K. Under 40 cm⁻¹ the fit can be off by tens of cm⁻¹, and can hide a weak instability. A mode can be low because its atoms are heavy, so these shares needn't show which atom is held most loosely.", "At 300 K its phonons are strongly damped. Heat then also shifts their frequencies, which is left out, and can change the value by a third or more. The widths and the four-phonon share may be too high, and the conductivity too low, since the crystal has stiff bonds, with phonons up to 3194 cm⁻¹, and where such bonds swing, as in a molecular ion, this method can overstate four-phonon scattering. Hydrogen's zero-point motion is large, and its effect on the force constants is left out. In our test, r²SCAN gave LiH 1.5 times its measured conductivity, and NaH 3 times a pressed pellet's.", "A separate calculation of its harmonic spectrum, by frozen waves, found no imaginary mode at its own wavevectors."]}, "run_times": {"this_property": ["Drawing of randomly displaced supercells: 13 s on 4 vCPUs (Intel Xeon).", "r²SCAN single point, 74 runs: from 6 s (192 atoms, 1 k-point) to 62 s (320 atoms, 2 k-points) on 16 vCPUs, summing to 26 min.", "r²SCAN DFPT permittivity and Born charges with their ground state (64 atoms, 20 k-points, further k-points of its own for the field's response): 27 s on 16 vCPUs (AMD EPYC).", "phono3py and FourPhonon, phonon Boltzmann transport with three-phonon scattering and randomly sampled four-phonon processes, after a fit of force constants to given forces (64 atoms, 75 three-phonon q-points): 59 min on 32 vCPUs (Intel Xeon).", "Together these used 38 vCPU-hours."]}}